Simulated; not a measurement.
{"formula": "C18H13ClN2O2", "space_group": "P-1", "property": "refractive index and optical absorption", "method": {"name": "r²SCAN+rVV10 by independent particles, moved to HSE06's gap, without excitons, local fields, phonons or spin–orbit coupling", "program": "dft", "known_error": "In our tests on three crystals of molecules or rare-gas atoms the refractive index was 6 to 9% too high, partly because their relaxed cells are denser than the measured ones."}, "notes": ["Local fields, which are strong in a molecule or a molecular ion, would lower the index most along its bonds, and can halve the birefringence, though they hardly changed a carbonate's.", "The onsets rest on HSE06's gap, which is too narrow in such crystals, and leave out excitons, which lower a real edge and so take back much of that error, or reverse it. In our two tests, that gap lay 0.3 and 0.4 eV above the measured edge of absorption.", "Coordinates of k are in the reciprocal axes of the conventional cell."], "caution": "The crystal's structure or ground state is in some doubt; see the notes after the results.", "structure": {"cell": {"a": 8.578, "b": 9.059, "c": 9.286, "alpha": 80.34, "beta": 89.93, "gamma": 76.97}, "sites": [["C", "2i", 0.0202, 0.2317, 0.3468], ["C", "2i", 0.0431, 0.4845, 0.7222], ["C", "2i", 0.048, 0.3659, 0.2652], ["C", "2i", 0.1024, 0.6461, 0.0867], ["C", "2i", 0.1236, 0.227, 0.7706], ["C", "2i", 0.1133, 0.0889, 0.3276], ["C", "2i", 0.1487, 0.0708, 0.8237], ["C", "2i", 0.1695, 0.3595, 0.1611], ["C", "2i", 0.1972, 0.4938, 0.0729], ["C", "2i", 0.2139, 0.2851, 0.6582], ["C", "2i", 0.233, 0.0795, 0.2282], ["C", "2i", 0.264, 0.2136, 0.1433], ["C", "2i", 0.269, 0.9754, 0.7601], ["C", "2i", 0.3139, 0.4829, 0.9693], ["C", "2i", 0.3347, 0.1901, 0.595], ["C", "2i", 0.3603, 0.0337, 0.6489], ["C", "2i", 0.3844, 0.2081, 0.0396], ["C", "2i", 0.4084, 0.3395, 0.9531], ["H", "2i", 0.0739, 0.762, 0.5745], ["H", "2i", 0.0795, 0.0251, 0.9095], ["H", "2i", 0.0917, 0.9839, 0.3904], ["H", "2i", 0.2019, 0.5191, 0.5512], ["H", "2i", 0.2931, 0.8524, 0.7976], ["H", "2i", 0.3036, 0.9674, 0.2146], ["H", "2i", 0.3323, 0.5857, 0.8996], ["H", "2i", 0.4032, 0.2367, 0.5078], ["H", "2i", 0.4064, 0.6553, 0.5945], ["H", "2i", 0.4529, 0.9528, 0.6048], ["H", "2i", 0.4581, 0.0969, 0.0287], ["H", "2i", 0.4486, 0.454, 0.3235], ["H", "2i", 0.4998, 0.3329, 0.872], ["O", "2i", 0.1175, 0.7674, 0.017], ["O", "2i", 0.4711, 0.6391, 0.6845], ["N", "2i", 0.0191, 0.355, 0.8094], ["N", "2i", 0.1593, 0.4437, 0.6313], ["Cl", "2i", 0.2815, 0.6609, 0.3881]], "relaxed_in": "r²SCAN+rVV10", "starting_structure": "a measured one from the Crystallography Open Database"}, "values": {"refractive_index_at_long_wavelengths": 1.99, "electronic_permittivity": 3.97, "refractive_index_at_589_nm": 2.21, "refractive_index_at_589_nm_by_polarisation": {"at 45° from c": 1.56, "at 49° from c": 2.23, "at 32° from b": 2.69}, "birefringence_at_long_wavelengths": 0.738, "birefringence_at_589_nm": 1.121, "abbe_number": null, "onset_of_direct_absorption_at_1_per_μm_eV": 2.58, "onset_above_band_gap_eV": 0.09, "onset_of_direct_absorption_at_10_per_μm_eV": 2.67, "direct_absorption_at_589_nm_per_μm": 0, "efficiency_of_an_ideal_solar_cell_0.5_μm_thick_by_direct_absorption_percent": 10.5}, "ground_state": {"method": "r²SCAN+rVV10", "program": "dft", "energy_above_hull_meV_per_atom": 179, "magnetic_order": "none"}, "notes_on_the_results": {"notes": ["Every transition is moved up by 0.56 eV, which makes the least direct gap 2.58 eV, as in HSE06. The band gap in HSE06 is 2.49 eV, and without phonons nothing is absorbed between the two.", "The transition across r²SCAN+rVV10's least direct gap, at a point near k = (−0.16, 0.45, 0.17), is weak: its Kane energy 2|p|²/m is 0.49 eV, as a mean over polarisations. The first transition at that point whose mean Kane energy is 1 eV or more lies 2.30 eV higher. But absorption is strong just above that gap, so the transition across the least direct gap doesn't describe the edge.", "Some polarisation reaches 1 per μm at 2.58 eV, and at 2.77 eV all of them do, a spread of 0.18 eV. The first polarisation lies at 25° from b and the last at 37° from a, 88° apart.", "Up to 10 eV, the mean ε₂, smoothed by 0.1 eV, has 5 peaks, of which the lowest in energy and the most prominent are 5.0 at 2.9 eV, 1.8 at 4.1 eV, 3.8 at 5.7 eV and 1.3 at 8.2 eV.", "The mean index rises by 0.5057 from 656 to 486 nm, for an Abbe number of 2.4, which doesn't count, since the crystal absorbs at or near those wavelengths.", "Sunlight (AM1.5G) offers 6.3 mA/cm² above the band gap of 2.49 eV, of which a film 500 nm thick on a mirror, with no reflection at its front, absorbs 5.2 by direct transitions. With only the radiative loss of a perfect absorber with that gap, a film's efficiency would be 10.5%.", "The remaining notes are on the crystal's structure and ground state.", "In our tests on crystals of molecules, so narrow a gap in r²SCAN+rVV10 was typically 25 to 40% narrower than HSE06's, which may itself be too narrow."]}, "run_times": {"this_property": ["HSE06 single point with band energies (72 atoms, 18 k-points, bands at 9 k-points): 63 s on 32 vCPUs (Intel Xeon).", "r²SCAN+rVV10 single point with independent-particle optics (72 atoms, 36 k-points, 284 bands, k·p interpolation between the k-points): 50 s on 16 vCPUs (AMD EPYC).", "r²SCAN+rVV10 single point with independent-particle optics (72 atoms, 36 k-points, 1 k-point for the optics, 93 empty bands): 34 s on 16 vCPUs (AMD EPYC).", "Together these used 56 vCPU-minutes."]}}